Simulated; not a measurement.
{"material": "amorphous SiO₂/largely crystalline HfO₂ with an oxide layer of 75% Sc and 25% Ge", "family": "dipole layers between amorphous silica and largely crystalline hafnia", "design": {"dopant": "Ge", "codopant": "Sc", "share": 75}, "added_cations_1e14_per_cm2": {"Ge": 1.81, "Sc": 5.44}, "method": "Learned potentials made this structure. NEP89 quenched the two films, and PET-MAD relaxed them, and then, with every mass set to 25 u, melted the middle of the stack at 5000 K, held it at 3200 K for 4.5 ps, cooled it to 1400 K in 9 ps and then to 100 K, and relaxed it. r²SCAN at 500 eV (PAW, Γ point, dipole correction) then relaxed it for up to 12 steps, towards 0.12 eV/Å. Atoms tagged 0 stayed where the potentials put them, and those tagged 2 moved as one body. The undoped stacks' and crystalline oxides' values were calculated beforehand in the DFT code, with the same PAW files. A threshold shift is the vacuum step of a blank, which is the same stack with a layer of HfO₂, less this stack's.", "check_against_measurements": "This method missed its check: for six elements, differences between mean shifts were 0.32 V off, where 0.25 was allowed and predicting no change gives 0.44. That supports a large change's direction, and not its size. The other quantities are unchecked. No measured shift was compared for Ge. Measured with Sc alone, in other stacks: −0.05 V for a whole film of its oxide, with fixed charge taken out (Adachi et al., ECS Transactions 11(4), 157, 2007).", "limits": "There is no silicon channel, gate metal or fixed charge, and the layer was put at the interface by hand. The potentials have no explicit long-range electrostatics. PET-MAD's energies favour large dipoles more than r²SCAN's do, so it probably exaggerates differences between layers. The slab's free faces can set its gap. The melt's height is fixed by an assumed volume for each oxide, which the added thickness mostly repeats.", "note": "This is one small glass. Its step scatters from glass to glass by 0.6 to 1.2 V, depending on the layer, so only the mean of many is a prediction. A state's shares are as the DFT code divides it among the atoms, and another division would give other shares.", "zero_of_the_shifts": "The blank only adds HfO₂ to HfO₂, which should shift nothing, yet its vacuum step lies 0.26 ± 0.05 V from that of the stack with no layer, for an unknown cause. So the zero of these shifts is unsure by about that much, and those from the blank were mostly more negative than the measured ones. This layer's mean shift is negative from the blank and positive from the stack with no layer, so the calculation doesn't show which way it moves a threshold.", "threshold_shift_of_all_cells_V": {"mean": -0.05, "standard_error": 0.074, "cells": 128, "mean_from_the_stack_with_no_layer": 0.215}, "r2SCAN": {"vacuum_step_hafnia_less_silica_eV": -1.812, "slab_gap_eV": 3.629, "highest_filled_state_shares": {"O": 0.95, "Si": 0.0, "Hf": 0.05, "Sc": 0.0, "Ge": 0.0}, "lowest_empty_state_shares": {"O": 0.2, "Si": 0.02, "Hf": 0.01, "Sc": 0.77, "Ge": 0.0}, "threshold_shift_V": -0.083, "largest_force_left_eV_per_angstrom": 0.067, "dopants": {"Ge": {"effective_coordination_number": 3.91, "oxygen_bond_angstrom": 1.751, "share_of_its_oxygens_on_Si": 0.38, "share_of_its_oxygens_on_Hf": 0.5}, "Sc": {"effective_coordination_number": 4.7, "oxygen_bond_angstrom": 2.074, "share_of_its_oxygens_on_Si": 0.63, "share_of_its_oxygens_on_Hf": 0.44}}, "Si_O_Si_bridges": 40, "oxygens_on_one_Si": 16, "O_O_bonds": 0}, "structure_from_the_learned_potentials": {"cell_angstrom": [10.5, 10.5, 29.0], "elements": "O O O O Si Si O Si Si Si Si O O Si O O O O Si O O O Si O O O Si Si O Si Si Si Si O O O O Si O O O Si O Si O O O O Si O O O O O O Si Si O Si O O O O O Si O O O O Si O O Hf O O O O O O O O O O O O O O Hf O Hf O Hf O O Hf O O O O O Hf Hf O Hf O O O O O Hf O Hf Hf Hf O Hf O Hf O Hf O O O O O O Hf Hf Hf O Hf O O O Hf Hf Hf O O O O Hf Hf O Sc O O Sc Sc Ge O O O Sc O O O O O Sc O O Sc O Ge", "tags": "111001101011111101001001001001000101011101111011100000110100111010100101112111121122211222112212121121212222222112221212121211122212112121121112111111111111111111111", "positions_angstrom": [[1.517, 2.712, 10.112], [8.898, 2.816, 15.094], [2.563, 6.703, 13.035], [1.158, 9.436, 7.371], [10.282, 9.322, 8.177], [6.676, 5.775, 12.5], [3.364, 0.97, 17.835], [3.871, 9.848, 6.685], [3.311, 3.18, 13.968], [7.702, 5.45, 6.636], [4.188, 0.085, 9.547], [4.283, 7.233, 11.09], [1.487, 5.014, 11.359], [9.253, 6.425, 14.21], [4.17, 8.602, 13.59], [8.857, 2.373, 12.539], [6.388, 6.367, 6.437], [0.418, 0.115, 11.946], [8.786, 3.986, 9.03], [4.925, 8.612, 6.515], [10.236, 4.544, 9.433], [4.45, 1.598, 9.006], [5.206, 7.167, 7.198], [8.354, 0.088, 10.66], [5.641, 7.363, 8.763], [8.546, 9.056, 5.597], [4.072, 7.24, 12.722], [4.771, 2.083, 7.493], [7.656, 3.997, 5.902], [1.277, 4.278, 9.902], [1.164, 9.407, 5.759], [3.706, 4.853, 8.093], [9.131, 0.048, 6.0], [4.726, 5.048, 9.385], [3.899, 6.18, 7.158], [7.972, 3.56, 10.362], [9.299, 10.493, 7.63], [7.547, 2.897, 11.746], [0.506, 1.732, 13.879], [4.624, 3.822, 14.777], [9.624, 7.906, 7.716], [9.731, 9.828, 11.11], [0.023, 5.831, 13.381], [6.77, 0.09, 11.138], [5.71, 10.137, 9.993], [0.422, 7.996, 5.351], [3.175, 0.06, 10.769], [6.599, 6.071, 10.928], [5.277, 6.444, 10.034], [3.931, 3.467, 7.261], [6.352, 2.299, 7.361], [4.395, 0.877, 6.45], [0.125, 0.099, 5.293], [2.744, 9.601, 5.5], [6.635, 9.586, 12.37], [9.343, 1.763, 13.948], [9.46, 7.758, 6.081], [9.391, 8.739, 12.265], [7.792, 2.586, 6.707], [8.871, 6.288, 5.861], [6.954, 4.138, 12.772], [6.517, 1.681, 11.572], [7.883, 6.614, 13.215], [8.246, 1.367, 5.718], [4.909, 9.343, 14.887], [8.867, 2.793, 7.919], [2.09, 4.283, 13.927], [2.251, 5.004, 8.792], [7.91, 5.144, 8.242], [1.536, 5.447, 12.902], [3.472, 9.816, 8.273], [10.452, 9.317, 9.762], [1.885, 2.42, 18.386], [3.157, 7.785, 18.028], [1.49, 9.497, 23.704], [6.469, 2.627, 16.486], [8.354, 9.456, 20.086], [6.3, 8.55, 15.19], [6.111, 5.347, 16.317], [6.733, 5.998, 23.706], [5.93, 0.538, 17.917], [3.386, 2.471, 12.571], [1.805, 7.746, 21.887], [9.548, 9.501, 23.654], [9.545, 6.006, 23.661], [6.008, 7.514, 18.447], [5.691, 9.509, 19.908], [5.586, 0.749, 23.275], [4.335, 4.256, 21.694], [8.177, 6.002, 22.185], [5.737, 2.292, 19.795], [4.389, 7.845, 19.572], [4.335, 0.749, 21.689], [7.061, 4.251, 21.891], [10.128, 4.187, 16.329], [7.06, 0.75, 21.89], [0.979, 4.293, 18.082], [4.291, 6.009, 23.652], [6.357, 4.501, 18.85], [3.883, 9.566, 16.16], [5.589, 4.25, 23.278], [4.545, 0.653, 19.559], [7.059, 7.75, 21.893], [4.62, 4.095, 19.622], [1.808, 0.749, 21.887], [9.587, 0.75, 21.7], [9.547, 2.5, 23.656], [6.734, 9.5, 23.707], [1.806, 4.252, 21.881], [2.923, 9.498, 22.171], [4.292, 9.501, 23.644], [9.928, 0.676, 19.618], [2.241, 9.556, 17.568], [0.343, 0.748, 23.282], [9.586, 4.252, 21.702], [5.585, 7.75, 23.279], [8.496, 7.876, 18.005], [0.343, 4.249, 23.282], [8.49, 5.952, 19.957], [0.34, 7.747, 23.285], [0.741, 8.173, 17.77], [1.489, 5.995, 23.705], [0.356, 9.489, 20.047], [1.49, 2.502, 23.698], [3.641, 5.909, 19.9], [3.19, 2.513, 20.005], [7.213, 2.398, 18.423], [2.926, 6.0, 22.173], [8.175, 9.5, 22.183], [4.292, 2.501, 23.643], [9.91, 4.365, 19.636], [6.734, 2.5, 23.702], [8.432, 0.697, 18.205], [0.954, 0.61, 18.194], [8.177, 2.5, 22.181], [9.903, 7.87, 19.518], [2.924, 2.502, 22.169], [0.551, 6.176, 19.538], [8.472, 2.641, 20.037], [9.588, 7.747, 21.701], [3.906, 3.667, 17.682], [1.663, 6.341, 17.701], [7.171, 9.384, 18.5], [4.335, 7.748, 21.691], [2.039, 1.43, 11.468], [5.268, 6.188, 13.205], [0.432, 5.934, 16.184], [7.357, 6.094, 18.107], [6.985, 3.924, 15.133], [1.404, 1.331, 15.335], [3.118, 5.84, 16.302], [0.462, 2.515, 19.805], [5.376, 0.393, 14.651], [7.676, 8.918, 13.821], [3.024, 1.979, 15.118], [0.857, 2.518, 16.459], [1.273, 10.121, 15.548], [9.481, 7.957, 14.676], [8.951, 0.196, 14.201], [0.06, 9.491, 13.772], [8.802, 4.14, 17.825], [3.156, 9.579, 19.839], [4.852, 1.259, 16.289], [8.633, 5.316, 15.242], [4.438, 4.796, 16.366]]}, "structure_after_r2SCAN": {"cell_angstrom": [10.5, 10.5, 29.0], "elements": "O O O O Si Si O Si Si Si Si O O Si O O O O Si O O O Si O O O Si Si O Si Si Si Si O O O O Si O O O Si O Si O O O O Si O O O O O O Si Si O Si O O O O O Si O O O O Si O O Hf O O O O O O O O O O O O O O Hf O Hf O Hf O O Hf O O O O O Hf Hf O Hf O O O O O Hf O Hf Hf Hf O Hf O Hf O Hf O O O O O O Hf Hf Hf O Hf O O O Hf Hf Hf O O O O Hf Hf O Sc O O Sc Sc Ge O O O Sc O O O O O Sc O O Sc O Ge", "tags": "111001101011111101001001001001000101011101111011100000110100111010100101112111121122211222112212121121212222222112221212121211122212112121121112111111111111111111111", "positions_angstrom": [[1.508, 2.634, 9.991], [8.874, 2.675, 15.037], [2.531, 6.593, 12.994], [1.158, 9.436, 7.371], [10.282, 9.322, 8.177], [6.651, 5.703, 12.455], [3.366, 0.864, 17.715], [3.871, 9.848, 6.685], [3.299, 3.093, 13.865], [7.702, 5.45, 6.636], [4.211, 0.074, 9.528], [4.249, 7.162, 11.05], [1.502, 4.871, 11.337], [9.243, 6.309, 14.15], [4.126, 8.502, 13.52], [8.82, 2.279, 12.483], [6.388, 6.367, 6.437], [0.419, 0.028, 11.937], [8.786, 3.986, 9.03], [4.925, 8.612, 6.515], [10.236, 4.525, 9.434], [4.45, 1.598, 9.006], [5.206, 7.167, 7.198], [8.372, 0.026, 10.623], [5.641, 7.363, 8.763], [8.546, 9.056, 5.597], [4.035, 7.134, 12.672], [4.771, 2.083, 7.493], [7.656, 3.997, 5.902], [1.28, 4.213, 9.854], [1.164, 9.407, 5.759], [3.706, 4.853, 8.093], [9.131, 0.048, 6.0], [4.741, 5.018, 9.364], [3.899, 6.18, 7.158], [7.959, 3.541, 10.343], [9.299, 10.493, 7.63], [7.522, 2.831, 11.695], [0.495, 1.728, 13.774], [4.615, 3.725, 14.662], [9.624, 7.906, 7.716], [9.738, 9.762, 11.082], [-0.011, 5.702, 13.3], [6.783, 0.025, 11.076], [5.739, 10.104, 9.911], [0.422, 7.996, 5.351], [3.218, 0.029, 10.766], [6.595, 6.041, 10.897], [5.277, 6.416, 10.009], [3.931, 3.467, 7.261], [6.352, 2.299, 7.361], [4.395, 0.877, 6.45], [0.125, 0.099, 5.293], [2.744, 9.601, 5.5], [6.641, 9.494, 12.287], [9.341, 1.654, 13.872], [9.46, 7.758, 6.081], [9.395, 8.63, 12.191], [7.792, 2.586, 6.707], [8.871, 6.288, 5.861], [6.917, 4.06, 12.715], [6.504, 1.608, 11.511], [7.869, 6.521, 13.168], [8.246, 1.367, 5.718], [4.902, 9.236, 14.784], [8.867, 2.793, 7.919], [2.06, 4.174, 13.899], [2.251, 5.004, 8.792], [7.91, 5.144, 8.242], [1.516, 5.33, 12.863], [3.472, 9.816, 8.273], [10.498, 9.296, 9.749], [1.884, 2.308, 18.264], [3.154, 7.679, 17.902], [1.518, 9.376, 23.565], [6.432, 2.524, 16.381], [8.378, 9.341, 19.936], [6.288, 8.438, 15.086], [6.101, 5.238, 16.198], [6.76, 5.878, 23.568], [5.94, 0.41, 17.785], [3.371, 2.456, 12.437], [1.832, 7.625, 21.749], [9.576, 9.381, 23.516], [9.572, 5.885, 23.523], [6.014, 7.381, 18.334], [5.706, 9.386, 19.776], [5.613, 0.628, 23.137], [4.363, 4.135, 21.555], [8.205, 5.881, 22.046], [5.747, 2.176, 19.657], [4.394, 7.721, 19.434], [4.363, 0.628, 21.55], [7.088, 4.13, 21.752], [10.13, 4.051, 16.209], [7.087, 0.629, 21.752], [0.978, 4.179, 17.951], [4.319, 5.888, 23.514], [6.357, 4.391, 18.727], [3.885, 9.478, 16.055], [5.617, 4.129, 23.14], [4.563, 0.534, 19.424], [7.087, 7.63, 21.755], [4.626, 3.975, 19.485], [1.836, 0.628, 21.748], [9.615, 0.629, 21.562], [9.574, 2.379, 23.517], [6.762, 9.38, 23.568], [1.833, 4.132, 21.743], [2.951, 9.377, 22.032], [4.32, 9.38, 23.505], [9.937, 0.551, 19.478], [2.239, 9.446, 17.457], [0.37, 0.627, 23.143], [9.614, 4.132, 21.563], [5.612, 7.629, 23.141], [8.49, 7.752, 17.856], [0.371, 4.128, 23.144], [8.508, 5.834, 19.816], [0.368, 7.626, 23.147], [0.733, 8.06, 17.609], [1.517, 5.874, 23.566], [0.378, 9.364, 19.895], [1.517, 2.381, 23.56], [3.646, 5.789, 19.771], [3.203, 2.392, 19.874], [7.225, 2.279, 18.294], [2.953, 5.879, 22.035], [8.203, 9.38, 22.044], [4.32, 2.38, 23.504], [9.918, 4.247, 19.5], [6.761, 2.379, 23.564], [8.441, 0.587, 18.068], [0.951, 0.498, 18.055], [8.205, 2.379, 22.043], [9.908, 7.752, 19.368], [2.952, 2.381, 22.03], [0.563, 6.066, 19.401], [8.483, 2.519, 19.906], [9.615, 7.626, 21.562], [3.892, 3.56, 17.55], [1.656, 6.231, 17.558], [7.171, 9.259, 18.364], [4.362, 7.628, 21.552], [2.018, 1.378, 11.387], [5.24, 6.097, 13.157], [0.417, 5.809, 16.054], [7.359, 5.966, 17.959], [6.973, 3.81, 15.037], [1.405, 1.236, 15.189], [3.124, 5.754, 16.18], [0.47, 2.397, 19.679], [5.373, 0.28, 14.528], [7.682, 8.825, 13.738], [3.03, 1.858, 14.973], [0.872, 2.397, 16.344], [1.288, 10.028, 15.394], [9.479, 7.842, 14.605], [8.986, 0.082, 14.12], [0.08, 9.328, 13.707], [8.8, 3.996, 17.706], [3.174, 9.466, 19.714], [4.839, 1.134, 16.172], [8.619, 5.19, 15.163], [4.428, 4.69, 16.24]]}, "run_times": ["melt and quench of 2 cells with the learned potential PET-MAD, 64 runs (165 atoms): 1,991 to 5,880 s each on 4 vCPUs (AMD EPYC, Intel Xeon).", "r²SCAN relaxation, 128 runs (165 atoms): 129 to 1,307 s each on 16 vCPUs (AMD EPYC, Intel Xeon).", "HSE06 single point, 4 runs (165 atoms): 437 to 1,139 s each on 16 vCPUs (AMD EPYC, Intel Xeon)."]}